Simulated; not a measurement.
{"formula": "ScNbO4", "space_group": "C2/m", "property": "infrared spectrum", "method": {"name": "r²SCAN, from the harmonic vibrations at Γ and the Born charges", "program": "dft", "known_error": "In our tests of r²SCAN on 200 measured infrared and Raman lines of 41 crystals, half of the frequencies were within 1.6% and nine in ten within 7%, soft ones worst, but no intensity was compared with a measurement."}, "notes": ["By symmetry, the optical modes are 12Ag + 6Bg, seen in Raman spectra alone; and 5Au + 10Bu, seen in infrared spectra alone.", "Only a few kinds of bond are examined in naming a mode's motion, so it may also stretch others.", "The lines are at their harmonic, transverse frequencies. Stability away from Γ wasn't calculated. Intensities are areas, averaged over directions and for a mole of the formula as it's written. A relative one has the largest as 100, and is null where symmetry forbids the line. Brackets give the direction of the field that is absorbed. Only the main shares of the kinetic energy are given.", "The remaining notes are on the crystal's structure and ground state.", "In a wide-gap oxide of Ti, V, Nb, Ta, Mo or W, the gap in r²SCAN is typically 0 to 15% below the measured edge of absorption, by our tests."], "values": {"infrared_active_lines": 15, "strongest_line_cm-1": 452, "its_intensity_km_per_mol": 2471, "total_intensity_km_per_mol": 9313, "highest_polar_longitudinal_frequency_cm-1": 997, "lines": [{"frequency_cm-1": 83, "symmetry": "Bg", "relative_intensity": null, "raman_active": true, "kinetic_energy": "Nb 91%"}, {"frequency_cm-1": 128, "symmetry": "Ag", "relative_intensity": null, "raman_active": true, "kinetic_energy": "Nb 59%, O 32%"}, {"frequency_cm-1": 143, "symmetry": "Au (∥ b)", "relative_intensity": 22, "raman_active": false, "kinetic_energy": "Nb 51%, Sc 30%, O 19%"}, {"frequency_cm-1": 161, "symmetry": "Ag", "relative_intensity": null, "raman_active": true, "kinetic_energy": "Nb 40%, Sc 34%, O 25%"}, {"frequency_cm-1": 182, "symmetry": "Ag", "relative_intensity": null, "raman_active": true, "kinetic_energy": "O 66%, Sc 18%, Nb 17%"}, {"frequency_cm-1": 195, "symmetry": "Bg", "relative_intensity": null, "raman_active": true, "kinetic_energy": "O 87%"}, {"frequency_cm-1": 195, "symmetry": "Bu (⊥ b)", "relative_intensity": 3, "raman_active": false, "kinetic_energy": "O 85%"}, {"frequency_cm-1": 214, "symmetry": "Bg", "relative_intensity": null, "raman_active": true, "kinetic_energy": "O 75%, Sc 19%"}, {"frequency_cm-1": 226, "symmetry": "Au (∥ b)", "relative_intensity": 14, "raman_active": false, "kinetic_energy": "O 76%, Sc 24%"}, {"frequency_cm-1": 242, "symmetry": "Bg", "relative_intensity": null, "raman_active": true, "kinetic_energy": "Sc 55%, O 45%"}, {"frequency_cm-1": 249, "symmetry": "Au (∥ b)", "relative_intensity": 9, "raman_active": false, "kinetic_energy": "O 93%"}, {"frequency_cm-1": 252, "symmetry": "Bu (⊥ b)", "relative_intensity": 14, "raman_active": false, "kinetic_energy": "O 73%, Sc 27%"}, {"frequency_cm-1": 273, "symmetry": "Ag", "relative_intensity": null, "raman_active": true, "kinetic_energy": "O 68%, Sc 28%"}, {"frequency_cm-1": 287, "symmetry": "Bu (⊥ b)", "relative_intensity": 21, "raman_active": false, "kinetic_energy": "O 54%, Sc 33%"}, {"frequency_cm-1": 320, "symmetry": "Bu (⊥ b)", "relative_intensity": 8, "raman_active": false, "kinetic_energy": "O 81%"}, {"frequency_cm-1": 322, "symmetry": "Ag", "relative_intensity": null, "raman_active": true, "kinetic_energy": "O 49%, Sc 46%"}, {"frequency_cm-1": 338, "symmetry": "Bu (⊥ b)", "relative_intensity": 21, "raman_active": false, "kinetic_energy": "Sc 49%, O 39%"}, {"frequency_cm-1": 346, "symmetry": "Ag", "relative_intensity": null, "raman_active": true, "kinetic_energy": "O 55%, Sc 29%, Nb 16%"}, {"frequency_cm-1": 372, "symmetry": "Bu (⊥ b)", "relative_intensity": 28, "raman_active": false, "kinetic_energy": "O 69%, Nb 27%"}, {"frequency_cm-1": 390, "symmetry": "Ag", "relative_intensity": null, "raman_active": true, "kinetic_energy": "O 94%"}, {"frequency_cm-1": 427, "symmetry": "Bu (⊥ b)", "relative_intensity": 31, "raman_active": false, "kinetic_energy": "O 55%, Nb 32%"}, {"frequency_cm-1": 437, "symmetry": "Ag", "relative_intensity": null, "raman_active": true, "kinetic_energy": "O 55%, Nb 31%"}, {"frequency_cm-1": 452, "symmetry": "Au (∥ b)", "relative_intensity": 100, "raman_active": false, "kinetic_energy": "O 84%, Sc 15%", "motion": "stretches Nb–O"}, {"frequency_cm-1": 457, "symmetry": "Ag", "relative_intensity": null, "raman_active": true, "kinetic_energy": "O 91%"}, {"frequency_cm-1": 464, "symmetry": "Bg", "relative_intensity": null, "raman_active": true, "kinetic_energy": "O 90%", "motion": "stretches Nb–O"}, {"frequency_cm-1": 478, "symmetry": "Bu (⊥ b)", "relative_intensity": 16, "raman_active": false, "kinetic_energy": "O 93%", "motion": "stretches Nb–O"}, {"frequency_cm-1": 498, "symmetry": "Ag", "relative_intensity": null, "raman_active": true, "kinetic_energy": "O 84%"}, {"frequency_cm-1": 596, "symmetry": "Au (∥ b)", "relative_intensity": 2, "raman_active": false, "kinetic_energy": "O 96%", "motion": "stretches Nb–O"}, {"frequency_cm-1": 625, "symmetry": "Bg", "relative_intensity": null, "raman_active": true, "kinetic_energy": "O 97%"}, {"frequency_cm-1": 712, "symmetry": "Ag", "relative_intensity": null, "raman_active": true, "kinetic_energy": "O 88%", "motion": "stretches Nb–O"}, {"frequency_cm-1": 745, "symmetry": "Bu (⊥ b)", "relative_intensity": 44, "raman_active": false, "kinetic_energy": "O 93%", "motion": "stretches Nb–O"}, {"frequency_cm-1": 860, "symmetry": "Ag", "relative_intensity": null, "raman_active": true, "kinetic_energy": "O 94%", "motion": "stretches Nb–O"}, {"frequency_cm-1": 864, "symmetry": "Bu (⊥ b)", "relative_intensity": 43, "raman_active": false, "kinetic_energy": "O 95%", "motion": "stretches Nb–O"}]}, "structure": {"cell": {"a": 12.87, "b": 3.901, "c": 6.855, "beta": 107.11}, "sites": [["Sc", "4i", 0.1982, 0, 0.3022], ["Nb", "4i", 0.1015, 0, 0.7195], ["O", "4i", 0.0517, 0, 0.3658], ["O", "4i", 0.1358, 0, 0.9945], ["O", "4i", 0.25, 0, 0.6445], ["O", "4i", 0.3698, 0, 0.3013]], "relaxed_in": "r²SCAN", "starting_structure": "a calculated one from the Open Quantum Materials Database"}, "ground_state": {"method": "r²SCAN", "program": "dft", "energy_above_hull_meV_per_atom": 21, "magnetic_order": "none"}, "notes_on_the_results": {"notes": ["The Born charges, as means over directions and each element's atoms, are 4.24 for Sc, 6.19 for Nb and −2.61 for O. A line's dipole needn't follow from the mean Born charges, since their principal values run from 4.91 to 7.35 for Nb and from −5.69 to −0.87 for O.", "The remaining notes are on the crystal's structure and ground state.", "The crystal lies 21 meV per atom above another structure of this formula, one from the Materials Project in space group P2/c."]}, "run_times": {"this_property": ["r²SCAN DFPT Γ-point phonons, permittivity and Born charges with their ground state (12 atoms, 72 k-points, further k-points of its own for the field's response): 30 s on 16 vCPUs (AMD EPYC)."]}}